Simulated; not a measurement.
{"formula": "Rb2WBr2F4", "space_group": "I4/mmm", "property": "altermagnetism and spin splitting", "method": {"name": "r²SCAN+U+rVV10 (U = 3 eV on W)", "program": "dft", "known_error": "Its classing of a given order agreed with a second analysis for all 137 antiferromagnets in our tests, so it is as sure as the calculated order and structure."}, "notes": ["In the calculated order, spins are opposed in all of the W–W pairs at 6.53 Å and in none at 6.82 Å. The real crystal's pattern can be another.", "The values leave out spin–orbit coupling.", "The remaining notes are on the crystal's structure and ground state.", "The magnetic orders were compared without spin–orbit coupling, which is strong on W, and can change which is lowest.", "r²SCAN+U+rVV10 can choose the wrong magnetic order, or give one to a crystal that really has none."], "caution": "The crystal's structure or ground state is in some doubt; see the notes after the results.", "values": {"is_altermagnet": false, "largest_spin_moment_within_a_sphere_μB": 0.88}, "structure": {"cell": {"a": 6.825, "c": 8.81}, "sites": [["Rb", "4d", 0, 0.5, 0.25], ["W", "2a", 0, 0, 0], ["Br", "4e", 0, 0, 0.2927], ["F", "8h", 0.202, 0.202, 0]], "relaxed_in": "r²SCAN+U+rVV10 (U = 3 eV on W)", "starting_structure": "a calculated one from the Alexandria database"}, "ground_state": {"method": "r²SCAN+U+rVV10", "program": "dft", "energy_above_hull_meV_per_atom": 14, "magnetic_order": "antiferromagnetic"}, "notes_on_the_results": {"notes": ["It isn't an altermagnet, since a translation takes one spin's atoms to the other's, which makes the two spins' bands the same at every k-point. None of the orders that were searched is one.", "The remaining notes are on the crystal's structure and ground state.", "The gap in r²SCAN+U+rVV10 may be too narrow, but a U on Mo or W can also open a gap in a crystal that is really a metal."]}}